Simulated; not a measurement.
{"formula": "Pd(SeO3)2", "space_group": "P2_1/c", "property": "band gap under pressure", "method": {"name": "r²SCAN, from cells of slightly less and more volume with the shape and atoms relaxed, at 0 K", "program": "dft", "known_error": "In our tests of r²SCAN on nine mostly stiff crystals without moments, the gap's dE/d ln V was on average 1.0 eV from the measured one and its dE/dP 7 meV per GPa, though a soft crystal's error per GPa can be many times that."}, "notes": ["The remaining notes are on the crystal's structure and ground state.", "In our tests on compounds of Rh, Ir, Pd, Pt or Au with oxygen or a halogen, the gap in r²SCAN was typically 30 to 50% narrower than HSE06's, which may itself be too wide."], "values": {"gap_slope_with_pressure_meV_per_GPa": 43.5, "gap_slope_with_log_volume_eV": -1.52, "least_direct_gap_slope_with_log_volume_eV": -2.32, "hydrostatic_bulk_modulus_GPa": 34.9}, "structure": {"cell": {"a": 5.167, "b": 6.817, "c": 8.926, "beta": 124.27}, "sites": [["Pd", "2a", 0, 0, 0], ["Se", "4e", 0.3226, 0.1797, 0.8078], ["O", "4e", 0.1991, 0.0801, 0.2573], ["O", "4e", 0.2847, 0.7319, 0.5816], ["O", "4e", 0.3181, 0.166, 1.0007]], "relaxed_in": "r²SCAN", "starting_structure": "a guess, made by putting other elements into another crystal's structure, and relaxing or resizing it with learned potentials"}, "ground_state": {"method": "r²SCAN", "program": "dft", "energy_above_hull_meV_per_atom": 0, "band_gap_eV": 1.65, "magnetic_order": "none"}, "notes_on_the_results": {"notes": ["With 2% less and more volume (steps of 0.02 in ln V), and the shape and atoms relaxed, the pressure changes by +0.72 and −0.67 GPa, which is a bulk modulus of 34.9 GPa. Each 1% of volume changes a by 0.03%, b by 0.79% and c by 0.17%, and the angles too.", "The r²SCAN gap changes by +31 meV when squeezed and by −30 meV when stretched, so dE/d ln V is −1.52 eV and dE/dP is 43.5 meV per GPa.", "The least direct gap changes by +46 meV when squeezed and by −47 meV when stretched, so its dE/d ln V is −2.32 eV and its dE/dP is 66.6 meV per GPa."]}, "run_times": {"this_property": ["r²SCAN relaxation in a fixed cell, 7 runs (18 atoms, 144 k-points): from 12 s (1 step) to 25 s (6 steps) on 16 vCPUs (AMD EPYC), summing to 2.4 min.", "r²SCAN single point with band energies, 3 runs (18 atoms, 36 k-points, bands at 60 k-points): 8 to 10 s each on 16 vCPUs (AMD EPYC), summing to 26 s.", "Together these used 45 vCPU-minutes."]}}